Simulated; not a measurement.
{"formula": "ZrS2", "space_group": "R-3m", "property": "self-trapping of a carrier as a small polaron", "of": {"carrier": "electron"}, "method": {"name": "r²SCAN+rVV10 supercell at one k-point, searched from several distortions in PBEsol, with the carrier's self-interaction avoided by taking its energy from an orbital of the distorted, neutral cell and its forces from a run with a twentieth of it", "program": "VASP 6.6.1, with our DFT code for the permittivities", "known_error": "In 34 cases in oxides and halides, of which only three were free holes, it agreed with measurement on whether a carrier traps itself."}, "notes": ["A starting distortion around a single atom was calculated for Zr, and for no other element.", "The remaining notes are on the crystal's structure and ground state.", "The gap in r²SCAN+rVV10 is typically 20 to 30% too narrow, by our tests."], "structure": {"cell": {"a": 3.676, "c": 35.553}, "sites": [["Zr", "6c", 0, 0, 0.0824], ["S", "6c", 0, 0, 0.2104], ["S", "6c", 0, 0, 0.3752]], "relaxed_in": "r²SCAN+rVV10", "starting_structure": "a calculated one from the Alexandria database"}, "values": {"trapping_energy_eV": 0.0}, "ground_state": {"method": "r²SCAN+rVV10", "program": "our DFT code", "energy_above_hull_meV_per_atom": 0, "magnetic_order": "none"}, "notes_on_the_results": {"notes": ["The supercell has 48 atoms, and its images lie 9.7 Å apart. In that cell, at one mean-value k-point, away from Γ, VASP relaxed two starting distortions with PBEsol, in which none bound the electron, and then the likeliest of them with r²SCAN+rVV10. In r²SCAN+rVV10, at that k-point, the undistorted cell's lowest empty orbital is 82% on Zr and 18% on S, counting only what lies within spheres about the atoms, which would miss much of it if it is s-like.", "No self-trapped electron was found. From the likeliest starting structure it spread too far to count as localised in both functionals, even when the forces that it exerts on the atoms were artificially increased. So the trapping energy is given as 0. A large polaron, wider than the cell, isn't ruled out."]}, "run_times": {"this_property": ["Our DFT code, r²SCAN single point, 2 runs (6 atoms): 6 s (100 k-points) and 7 s (338 k-points) on 4 vCPUs (AMD EPYC).", "Our DFT code, r²SCAN single point with band energies, 3 runs (6 atoms, 100 k-points): from 5 s (bands at 8 k-points) to 9 s (bands at 61 k-points) on 4 vCPUs (AMD EPYC), summing to 20 s.", "Our DFT code, r²SCAN DFPT Γ-point phonons, permittivity and Born charges with their ground state (6 atoms, 121 k-points, 392-point k-mesh for the density and further k-points of its own for the field's response): 33 s on 16 vCPUs (Intel Xeon).", "pydefect, finite-size charge corrections: 3 s on 4 vCPUs (Intel Xeon)."]}}